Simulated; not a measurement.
{"formula": "Co2Si", "space_group": "Pnma", "property": "dilute substitutional solute", "of": {"solute": "Ge"}, "method": {"name": "r²SCAN supercell, relaxed in a fixed cell and corrected for its strain", "program": "dft", "known_error": "In pure non-magnetic metals, plain r²SCAN missed 22 measured heats of solution by 0.13 eV on average and up to 0.5, 32 changes of volume by 0.6 Å³ and up to 3.8, with transition metals' the worst, and 18 bindings with a vacancy by 0.07 eV and up to 0.2, and all three heats at saturation were 0.3 to 0.7 eV too high; no compound was checked; no magnet was checked in this functional."}, "notes": ["One atom of Ge took the place of one of Si or Co in a ferromagnetic supercell of 72 atoms that repeats every 9.3 Å, and the atoms were relaxed in the fixed cell. Each of three unlike sites was calculated.", "No site between the atoms was calculated. Each relaxation kept its starting symmetry, so a lower form with less would have been missed. Zero-point motion and the entropy of vibrations are left out.", "An element's sites are numbered in the order in which the structure lists them.", "The remaining notes are on the crystal's structure and ground state.", "r²SCAN puts the magnetic metals Cr, Fe and Co too low in energy beside many of their compounds, so one that has been made can seem unstable, most of all where that element is among its competing phases.", "r²SCAN can give a metal moments that are too large, or that the real one lacks, and can choose the wrong order."], "caution": "The crystal's structure or ground state is in some doubt; see the notes after the results.", "values": {"replaces": "Si", "heat_of_solution_from_its_element_eV": 0.11, "chemical_potential_of_the_replaced_atom_for_that_heat_from_its_element_eV": -0.96, "heat_of_solution_at_saturation_eV": 0.32, "change_of_volume_Å3_per_solute_atom": 2.7}, "structure": {"cell": {"a": 4.853, "b": 3.705, "c": 6.966}, "sites": [["Co", "4c", 0.0353, 0.25, 0.2211], ["Co", "4c", 0.1726, 0.25, 0.5633], ["Si", "4c", 0.201, 0.25, 0.8961]], "relaxed_in": "r²SCAN", "starting_structure": "a measured one from the Crystallography Open Database"}, "ground_state": {"method": "r²SCAN", "program": "dft", "energy_above_hull_meV_per_atom": 4, "magnetic_order": "ferromagnetic"}, "notes_on_the_results": {"notes": ["Its heat of solution on Si is 0.11 eV, counted from Ge (space group Fd-3m). That is for the growth of the host that favours the solute most, with a chemical potential, counted from the element at 0 K, of −0.96 eV for Si, in equilibrium with solid Co₃Si (structure by analogy). It would be 1.29 eV on Co1 and 1.68 eV on Co2, in the growth that favours each. At saturation the heat on Si is 0.32 eV, with chemical potentials, counted from the elements at 0 K, of −0.21 eV for Ge and −0.96 eV for Si, in equilibrium with solid Co₃Si (structure by analogy) and solid CoGe (structure by analogy). That heat depends on how stable solid Co₃Si and solid CoGe really are, for which only a predicted structure was used. The higher that is, the less dissolves.", "Relaxing moves the nearest atoms: 10 Co by 0.03 Å outwards on average. By the cell's stress and the host's bulk modulus, each atom of Ge would swell the crystal by 2.7 Å³, or 26% of a mean atom's volume. The Ge has next to no moment. It leaves the crystal's net moment as it is.", "The remaining notes are on the crystal's structure and ground state.", "Learned potentials relaxed some other structures of this formula and put them higher, and DFT didn't calculate them, so one may still be lower."]}, "run_times": {"this_property": ["Choice of a supercell: 2 s on 16 vCPUs (AMD EPYC).", "r²SCAN single point, 3 runs (12 atoms, 1,152 k-points, spin-polarised): 69 s to 2.6 min each on 16 vCPUs (AMD EPYC), summing to 5.5 min.", "r²SCAN single point, 3 runs (72 atoms, 192 k-points, spin-polarised): 9.3 to 10 min each on 32 vCPUs (AMD EPYC), summing to 29 min.", "r²SCAN relaxation in a fixed cell, 6 runs (72 atoms, 24 k-points, spin-polarised): from 3.8 min (5 steps) to 5.2 min (6 steps) on 16 vCPUs (AMD EPYC), summing to 28 min.", "Together these used 24 vCPU-hours.", "Its runs, timed or not, include those on the perfect crystal, but not any shared ones behind its elements' energies and its competing phases."]}}